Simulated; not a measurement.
{"formula": "SrMg2Al2N4", "space_group": "Cm", "property": "electric field gradients and quadrupole couplings", "method": {"name": "r²SCAN", "program": "dft", "known_error": "In our tests on 74 crystals, 83 quadrupole couplings of various elements lay typically 10% from the measured ones, and within 25% four times in five, though small ones can be far off."}, "notes": ["The gradients are for atoms at rest. Vzz is the tensor's principal value of largest size. A coupling is the size of eQVzz/h, for the isotope's tabulated quadrupole moment Q (Stone, IAEA, INDC(NDS)-0833, 2021). A site's number counts its element's sites in the structure's order.", "The remaining notes are on the crystal's structure and ground state.", "The gap in r²SCAN is typically 20 to 30% too narrow, by our tests."], "caution": "Some of these results are doubtful; see the notes after them.", "structure": {"cell": {"a": 11.489, "b": 3.316, "c": 8.168, "beta": 134.59}, "sites": [["Sr", "2a", 0, 0, 0], ["Mg", "2a", 0.1788, 0, 0.5511], ["Mg", "2a", 0.6438, 0, 0.8252], ["Al", "2a", 0.3765, 0, 0.1855], ["Al", "2a", 0.8151, 0, 0.4577], ["N", "2a", 0.2653, 0, 0.871], ["N", "2a", 0.4005, 0, 0.6285], ["N", "2a", 0.5988, 0, 0.347], ["N", "2a", 0.7996, 0, 0.2108]], "relaxed_in": "r²SCAN", "starting_structure": "a calculated one, made by putting other elements into a structure from the Materials Project or the Crystallography Open Database and relaxing it with the learned potential PET-OMat"}, "values": {"sites": {"Sr": {"Vzz_1e21_V_per_m2": -1.32, "asymmetry": 0.36, "isotope": "87Sr", "quadrupole_coupling_size_MHz": 9.74, "highest_NQR_line_MHz": 1.61}, "Mg1": {"Vzz_1e21_V_per_m2": 2.58, "asymmetry": 0.61, "isotope": "25Mg", "quadrupole_coupling_size_MHz": 12.4, "highest_NQR_line_MHz": 3.5}, "Mg2": {"Vzz_1e21_V_per_m2": 3.82, "asymmetry": 0.31, "isotope": "25Mg", "quadrupole_coupling_size_MHz": 18.4, "highest_NQR_line_MHz": 5.41}, "Al1": {"Vzz_1e21_V_per_m2": -0.98, "asymmetry": 0.65, "Vzz_axis": "towards a neighbouring N", "isotope": "27Al", "quadrupole_coupling_size_MHz": 3.46, "highest_NQR_line_MHz": 0.971}, "Al2": {"Vzz_1e21_V_per_m2": 2.0, "asymmetry": 0.13, "Vzz_axis": "at 88° to its shortest bond (to N)", "isotope": "27Al", "quadrupole_coupling_size_MHz": 7.1, "highest_NQR_line_MHz": 2.12}, "N1": {"Vzz_1e21_V_per_m2": -1.17, "asymmetry": 0.82, "isotope": "14N", "quadrupole_coupling_size_MHz": 0.579, "highest_NQR_line_MHz": 0.553}, "N2": {"Vzz_1e21_V_per_m2": 1.68, "asymmetry": 0.93, "isotope": "14N", "quadrupole_coupling_size_MHz": 0.833, "highest_NQR_line_MHz": 0.818}, "N3": {"Vzz_1e21_V_per_m2": 2.14, "asymmetry": 0.8, "isotope": "14N", "quadrupole_coupling_size_MHz": 1.06, "highest_NQR_line_MHz": 1.01}, "N4": {"Vzz_1e21_V_per_m2": -1.02, "asymmetry": 0.24, "isotope": "14N", "quadrupole_coupling_size_MHz": 0.503, "highest_NQR_line_MHz": 0.407}}}, "ground_state": {"method": "r²SCAN", "program": "dft", "energy_above_hull_meV_per_atom": 14, "magnetic_order": "none"}, "notes_on_the_results": {"notes": ["By Löwdin's projections, Al1's p orbital along the axis of Vzz holds 0.55 electrons, and the two across it 0.50 each on average; Al2's p orbital along the axis of Vzz holds 0.51 electrons, and the two across it 0.52 each on average. These counts move charge from anions to cations, so they compare only between sites with like neighbours, and to about 0.03 electron. In our tests an imbalance of under 0.2 electron followed the gradient poorly.", "Where the asymmetry is near 1, Vzz's sign and axis say little.", "The remaining notes are on the crystal's structure and ground state.", "The crystal lies 14 meV per atom above another structure of this formula, one from our own calculations in space group P4/m."]}, "run_times": {"this_property": ["r²SCAN single point with electric field gradients (9 atoms, 375 k-points): 17 s on 4 vCPUs (AMD EPYC).", "r²SCAN single point (9 atoms, 375 k-points): 26 s on 4 vCPUs (AMD EPYC).", "Together these used 2.9 vCPU-minutes."]}}